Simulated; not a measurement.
{"formula": "CoPtSi4", "space_group": "R-3m", "property": "electric field gradients and quadrupole couplings", "method": {"name": "r²SCAN", "program": "dft", "known_error": "These runs use's own PAW data, which differ from the ground state's."}, "notes": ["The gradients are for atoms at rest. Vzz is the tensor's principal value of largest size. A coupling is the size of eQVzz/h, for the isotope's tabulated quadrupole moment Q (Stone, IAEA, INDC(NDS)-0833, 2021). A site's number counts its element's sites in the structure's order.", "Spin–orbit coupling is left out, which can move the gradients at and beside Pt. In our tests it moved some heavy elements' by next to nothing, and Bi's in Bi₂Se₃ by over half.", "We haven't compared a gradient at Pt with measurement, so the known error doesn't cover it."], "caution": "Some of these results are doubtful; see the notes after them.", "structure": {"cell": {"a": 3.861, "c": 19.682}, "sites": [["Co", "3a", 0, 0, 0], ["Pt", "3b", 0, 0, 0.5], ["Si", "6c", 0, 0, 0.1146], ["Si", "6c", 0, 0, 0.3699]], "relaxed_in": "r²SCAN", "starting_structure": "a guess, made by putting other elements into another crystal's structure, and relaxing or resizing it with learned potentials"}, "values": {"sites": {"Co": {"Vzz_1e21_V_per_m2": -1.62, "asymmetry": 0.0, "isotope": "59Co", "quadrupole_coupling_size_MHz": 16.4, "highest_NQR_line_MHz": 3.52}, "Pt": {"Vzz_1e21_V_per_m2": 7.9, "asymmetry": 0.0, "Vzz_axis": "along c (towards a neighbouring Si)"}, "Si1": {"Vzz_1e21_V_per_m2": -2.51, "asymmetry": 0.0}, "Si2": {"Vzz_1e21_V_per_m2": 3.17, "asymmetry": 0.0}}}, "ground_state": {"method": "r²SCAN", "program": "dft", "energy_above_hull_meV_per_atom": 0, "magnetic_order": "none"}, "notes_on_the_results": {"notes": ["At Pt, a coarser mesh of k-points changes the gradient by 6%.", "By Löwdin's projections in the DFT code, Pt's d orbitals hold 8.89 electrons, and dxy + dx²−y² − (dxz + dyz)/2 − dz² is +0.04, with z along the axis of Vzz. These counts move charge from anions to cations, so they compare only between sites with like neighbours, and to about 0.03 electron. A positive imbalance makes Vzz more positive, but uneven p orbitals, which aren't counted, often outweigh it.", "The gradient at Pt is what is left of large parts that cancel.", "At Co, Si1 and Si2, a coarser mesh of k-points may change the gradient by up to a quarter, or by 0.04 × 10²¹ V/m² where it is small."]}, "run_times": {"this_property": ["r²SCAN single point with electric field gradients (6 atoms, 5,324 k-points): 21 s on 4 vCPUs (Intel Xeon).", "r²SCAN single point with electric field gradients on a coarser k-mesh as a check (6 atoms, 2,704 k-points): 25 s on 4 vCPUs (Intel Xeon).", "r²SCAN single point (6 atoms, 1,323 k-points): 10 s on 4 vCPUs (AMD EPYC).", "Together these used 3.7 vCPU-minutes."]}}